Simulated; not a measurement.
{"formula": "SrZn11Ga", "space_group": "C2/m", "property": "plasma frequency and Fermi velocity", "method": {"name": "r²SCAN", "program": "The DFT code and BoltzTraP2 26.3.1", "known_error": "In our tests on 28 metals, its plasma frequencies missed the measured ones by 13% in the median and were mostly too high, most of all in the magnets Fe and FeSn, at 1.7 and 2.6 times the measured."}, "notes": ["BoltzTraP2 interpolated the bands from 2191 irreducible k-points. The sums over the Fermi surface are at 300 K, without spin–orbit coupling. The plasma frequency is Drude's, unscreened. All electrons are taken to have one mean free path λ, which isn't calculated. Correlations that make electrons heavier are left out."], "values": {"plasma_frequency_eV": 5.6, "rms_fermi_velocity_1e5_m_per_s": 9.73, "resistivity_times_mean_free_path_1e-16_ohm_m2": 16.3, "lowest_plasma_frequency_eV": 4.82, "highest_plasma_frequency_eV": 6.89, "resistivity_times_mean_free_path_along_best_axis_1e-16_ohm_m2": 11.8, "resistivity_times_mean_free_path_along_worst_axis_1e-16_ohm_m2": 20.3}, "structure": {"cell": {"a": 5.222, "b": 12.627, "c": 6.828, "beta": 112.28}, "sites": [["Sr", "2a", 0, 0, 0], ["Zn", "2c", 0, 0, 0.5], ["Zn", "4e", 0.25, 0.25, 0], ["Zn", "8j", 0.1144, 0.3856, 0.2253], ["Zn", "8j", 0.1638, 0.18, 0.3563], ["Ga", "2d", 0, 0.5, 0.5]], "relaxed_in": "r²SCAN", "starting_structure": "a calculated one from the Alexandria database"}, "ground_state": {"method": "r²SCAN", "program": "dft", "energy_above_hull_meV_per_atom": 93, "magnetic_order": "none"}, "notes_on_the_results": {"notes": ["The plasma frequency is 6.89 eV along a, 4.84 normal to the ab plane and 4.82 along b, with a root mean square of 5.60. On their own k-mesh, these sums have 0.20 states per eV and atom at the Fermi level.", "The resistivity times λ is 11.8 × 10⁻¹⁶ Ω m² along a, 20.3 normal to the ab plane and 20.3 along b, with a harmonic mean of 16.3."]}, "run_times": {"this_property": ["r²SCAN single point with band energies, 7 runs (13 atoms, 240 k-points): from 10 s (bands at 318 k-points) to 67 s (bands at 2,191 k-points) on 16 vCPUs, summing to 4.0 min.", "BoltzTraP2, band interpolation and Boltzmann transport, 4 runs (13 atoms, 6 bands): from 6 s (125 irreducible k-points) to 27 s (2,191 irreducible k-points) on 4 vCPUs (AMD EPYC), summing to 51 s.", "Together these used 68 vCPU-minutes."]}}